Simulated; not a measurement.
{"property": "XPS core-level shifts at a defect", "host": "β-Ga₂O₃", "formula": "Ga2O3", "space_group": "C2/m", "defect": "an interstitial N", "symbol": "N_i(-1)", "charge": -1, "series": ["Core-level shifts of N in β-Ga₂O₃", "Core-level shifts of the host's atoms around an interstitial guest in β-Ga₂O₃"], "method": "Every value is calculated by DFT, and not measured, in the plane-wave PAW program VASP 6.6.1. The cell has 170 sites, on a lattice from r²SCAN in our DFT code, with one mean-value k-point, a cutoff of 410 eV, a finer grid for the density than usual and the PAW files Ga_d_GW, N and O. The start is the lowest state of this charge in an earlier search of many sites, shapes and spins, in r²SCAN and HSE06. Its relaxation is in the meta-GGA r²SCAN, as a closed shell. That state's bonds, charges and core levels are used to choose at most three atoms, within 5.5 Å of the defect. On that structure, r²SCAN, the screened hybrid HSE06 and the GGA PBEsol give each one's binding energy as the difference of two total energies (ΔSCF), without and with a whole core hole. Its electron leaves the cell, the valence electrons relax, and the atoms and the other core electrons are held. The hole has no spin, and there is no spin–orbit coupling. Such an energy holds a constant of the PAW file, so only its shift is given, from a reference in the same supercell. Our own code aligns each cell with the perfect one by its far atoms' core levels, and takes out the potential of a charged defect's images, as Kumagai and Oba's point charges (Phys. Rev. B 89, 195205) in the crystal's calculated static permittivity. Bader charges are from critic2, with the smooth valence density summed in the whole density's basins, so they can differ from all-electron ones. The warm-ups start from neutral atoms' density, which in a charged cell draws a harmless warning from VASP's mixer (BRMIX).", "definitions": "A positive shift is to a higher binding energy. It's that between two peaks of one sample, with one Fermi level, in the limit of few defects. A defect that moves the Fermi level also moves all the peaks together, which isn't counted. A charged defect's own potential is counted, with no screening by free carriers or by a nearby defect of the other sign. The initial-state part is from the Kohn–Sham core level in the ground state, and the screening part is the rest, which is negative where the electrons screen the hole better than at the reference. The final state is the one that an SCF with a closed shell reached, and there are no satellites, widths or intensities. Few atoms lie beside a dilute defect, so a shift doesn't show that its peak could be seen. A small v is a vacancy.", "lab_check": "This method missed its lab check, whose mark was a mean miss of 25%. On 36 shifts of a host's atom with one or two known bonds changed, r²SCAN's mean miss was 0.63 eV, or 56% of the measured shifts' mean size (59% in HSE06 and 52% in PBEsol). Of the 34 that were measured at 0.3 eV or more, it gave 33 the right sign and 1 almost no shift, but it gave the smaller shift of Si–H in silicon the wrong sign. All are lines of O, C, Si, Ge or As, so no metal's line was checked, and none was measured at a lone defect in a bulk crystal. They are of the same bond at a surface, at an interface or in a film, where its strain, screening and charge differ. Our shift was too large in 13 of the 14 where our defect was charged (mostly O–H), and too small in 15 of the 22 where it was neutral. On 6 shifts between two forms of a guest, mostly in heavily doped or implanted samples, r²SCAN's mean miss was 2.55 eV (89%), with every sign right. Most of that miss is from two shifts in SiO₂ between forms of opposite charge, which it made about 2.5 times too large.", "known_error": "In our tests in r²SCAN, a cell about twice as large moved 35 shifts at 16 charged defects by a mean 0.02 eV (1.5% of their mean size) and at most 0.08, and 12 shifts at 6 neutral ones by a mean 0.04 eV (6%) and at most 0.15, at a deep defect in silicon. A cutoff of 600 eV with harder PAW files for the light elements moved 20 shifts by a mean 0.01 eV (0.7%). Like atoms' core levels in the perfect cells differ by up to 0.04 eV, and mostly by under 0.01, so a shift of under 0.1 eV means little. Searching 47 defects again, with three times the random moves, found a state that was over 0.1 eV lower at 5 of their 154 stable charges (3%), all in oxides.", "lines": [{"line": "N 1s", "atom": "N2", "which": "the defect's own N", "neighbours_in_r²SCAN": "1 O at 1.44 Å and 3 Ga at 1.91 to 1.99 Å", "Bader_charge_in_r²SCAN_e": -0.88, "against": "the line of N_O(-1) in the same crystal", "shift_eV": {"r²SCAN": 2.44, "HSE06": 2.46, "PBEsol": 2.34}, "agreement_between_methods": "The three methods agree on the sign. They span 0.12 eV, or 5% of their mean size.", "parts_in_r²SCAN_eV": {"initial_state": 2.26, "screening": 0.18}, "alignment_and_images_included_in_r²SCAN_eV": 0.05, "reference_sites_in_r²SCAN": [{"neighbours": "4 Ga at 1.85 to 1.97 Å", "Bader_charge_e": -1.59}]}, {"line": "O 1s", "atom": "O1", "which": "part of the defect itself, on no site of O's own or sharing one", "neighbours_in_r²SCAN": "1 N at 1.44 Å and 2 Ga at 1.98 Å", "Bader_charge_in_r²SCAN_e": -0.91, "against": "the mean line of O's sites in the perfect crystal", "shift_eV": {"r²SCAN": -0.33, "HSE06": -0.35, "PBEsol": -0.23}, "agreement_between_methods": "The three methods agree on the sign. They span 0.12 eV, or 40% of their mean size.", "parts_in_r²SCAN_eV": {"initial_state": -0.59, "screening": 0.26}, "alignment_and_images_included_in_r²SCAN_eV": -0.25, "reference_sites_in_r²SCAN": [{"share": 0.33, "neighbours": "4 Ga at 1.87 to 2.08 Å", "Bader_charge_e": -1.31, "shift_from_the_mean_eV": 0.1}, {"share": 0.33, "neighbours": "3 Ga at 1.84 to 1.94 Å", "Bader_charge_e": -1.3, "shift_from_the_mean_eV": 0.12}, {"share": 0.33, "neighbours": "3 Ga at 1.84 to 1.94 Å", "Bader_charge_e": -1.3, "shift_from_the_mean_eV": -0.22}]}, {"line": "Ga 2p", "atom": "Ga7", "which": "the Ga whose bonds the defect changes most, or one of several such, which is on or near a site of its own, 2.0 Å from the nearest part of the defect", "neighbours_in_r²SCAN": "5 O at 1.95 to 2.10 Å and 1 N at 1.99 Å", "Bader_charge_in_r²SCAN_e": 1.93, "against": "the line of Ga on the same kind of site in the perfect crystal", "shift_eV": {"r²SCAN": -0.49, "HSE06": -0.5, "PBEsol": -0.48}, "shift_from_the_mean_line_of_all_its_sites_eV": {"r²SCAN": -0.54, "HSE06": -0.54, "PBEsol": -0.55}, "agreement_between_methods": "The three methods agree on the sign. They span 0.02 eV, or 4% of their mean size.", "parts_in_r²SCAN_eV": {"initial_state": -0.35, "screening": -0.14}, "alignment_and_images_included_in_r²SCAN_eV": -0.24, "reference_sites_in_r²SCAN": [{"share": 0.5, "neighbours": "4 O at 1.84 to 1.87 Å", "Bader_charge_e": 1.91, "shift_from_the_mean_eV": 0.04}, {"is_this_atom's": true, "share": 0.5, "neighbours": "6 O at 1.94 to 2.08 Å", "Bader_charge_e": 2.0, "shift_from_the_mean_eV": -0.04}]}], "structure_in_r²SCAN": {"shape": "One O lies between the sites, with 1 N at 1.44 Å, 2 Ga at 1.98 Å and 5 O at 2.39 to 2.53 Å. One N lies on a 3-fold site of O, with 1 O at 1.44 Å and 3 Ga at 1.91 to 1.99 Å. Those two atoms are 1.44 Å apart. The site of O that holds N is of kind 3 of 3, which has 3 Ga at 1.84 to 1.94 Å in the perfect crystal.", "largest_force_eV_per_Å": 0.03, "triplet_above_the_closed_shell_at_this_structure_and_k_point_eV": 2.91, "nearest_and_most_shifted_atoms": {"columns": "atom, x, y and z (Å from the defect's middle), Bader charge (e), and initial-state shift (eV; Ga 2p, N 1s and O 1s) from its own site in the perfect crystal, or for one of the defect's own atoms from its reference", "rows": ["O1 0.717 -0.001 -0.026 -0.91 -0.59", "N2 -0.717 0.001 0.026 -0.88 +2.26", "Ga3 -1.261 0.005 -1.802 +1.83 -0.23", "Ga4 1.967 1.452 0.477 +1.95 -0.83", "Ga5 1.969 -1.455 0.481 +1.95 -0.83", "Ga6 -1.147 1.547 1.195 +1.93 -0.35", "Ga7 -1.151 -1.547 1.194 +1.93 -0.35", "O8 1.836 -1.635 -1.371 -1.29 -0.93", "O9 1.835 1.636 -1.373 -1.29 -0.93", "O10 3.101 -0.002 0.816 -1.31 -0.80", "O11 0.736 -1.601 1.932 -1.30 -0.64", "O12 0.739 1.598 1.933 -1.30 -0.64", "O13 -1.315 -0.002 2.610 -1.31 -0.43", "Ga14 1.981 0.000 -2.387 +1.99 -0.36", "O15 -3.051 1.515 0.799 -1.30 -0.19", "O16 -3.056 -1.514 0.799 -1.30 -0.21"]}, "references": {"N_O(-1)": "One N lies on a 4-fold site of O, with 4 Ga at 1.85 to 1.97 Å. The site of O that holds N is of kind 1 of 3, which has 4 Ga at 1.87 to 2.07 Å in the perfect crystal."}, "primitive_cell_Å": ["0.0000 3.0398 0.0000", "-1.3888 0.0000 5.6410", "6.1283 -1.5199 0.0022"], "supercell_matrix": [[-2, -2, -1], [-4, 1, 0], [1, -1, -2]], "nearest_image_Å": 12.6}, "run_times": ["r²SCAN relaxation in VASP, with core levels and a triplet's single point, 2 runs (170 to 171 atoms): 1,278 to 1,426 s each on 16 vCPUs (AMD EPYC).", "r²SCAN relaxation of the perfect cell in VASP, with core levels (170 atoms): 1,010 s on 16 vCPUs (AMD EPYC).", "r²SCAN single point in VASP, and its Bader charges in critic2, 3 runs (170 to 171 atoms): 513 to 774 s each on 16 vCPUs (AMD EPYC).", "r²SCAN single points without a core hole and with each, in VASP, from a semilocal warm-up, 4 runs (170 to 171 atoms): 1,309 to 2,180 s each on 16 vCPUs (AMD EPYC).", "HSE06 single point without a core hole, in VASP, from a semilocal warm-up, 3 runs (170 to 171 atoms): 2,282 to 3,165 s each on 16 vCPUs (AMD EPYC, Intel Xeon).", "HSE06 single point with a core hole, in VASP, from a semilocal warm-up, 9 runs (170 to 171 atoms): 2,048 to 3,450 s each on 16 vCPUs (AMD EPYC, Intel Xeon).", "PBEsol single points without a core hole and with each, in VASP, from a semilocal warm-up, 4 runs (170 to 171 atoms): 427 to 907 s each on 16 vCPUs (AMD EPYC, Intel Xeon).", "PBEsol single point without a core hole, in VASP, from a semilocal warm-up (170 atoms): 371 s on 16 vCPUs (AMD EPYC)."]}